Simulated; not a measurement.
{"formula": "Ru2NbAl", "space_group": "P4/mmm", "property": "relaxed structure and formation energy", "method": {"name": "r²SCAN", "program": "dft", "known_error": "On alloys and other crystals with few anions or none in our tests, it missed measured formation enthalpies by 0.05 eV per atom and volumes by 1.5% on average. Its competing phases and elements may have used any of our builds. Put on one zero, their energies agreed within 0.13 meV per atom in nine of ten, but about one magnetic run in fifty ended in another state."}, "notes": ["A learned potential took the relaxation's first steps, and DFT finished it. No distortion of lower symmetry was looked for, except any that an order of spins or orbitals brings, so the crystal may be unstable against one.", "The hull is built from a list of measured and predicted phases of these elements, in the same method. Most of those were relaxed by a learned potential and then loosely by DFT, which in a few left the potential's cell as it was.", "In our tests the cohesive energies of 22 transition metals missed by 0.4 eV per atom on average, and a compound carries its elements' errors in proportion.", "The states at the Fermi level are averaged over about 0.1 eV.", "The formation energy is relative to hcp Ru, bcc Nb and fcc Al."], "structure": {"cell": {"a": 4.307, "c": 3.134}, "sites": [["Ru", "2e", 0, 0.5, 0.5], ["Nb", "1a", 0, 0, 0], ["Al", "1c", 0.5, 0.5, 0]], "relaxed_in": "r²SCAN", "before_relaxation": {"source": "a calculated one from the Open Quantum Materials Database", "space_group": "P4/mmm", "cell": {"a": 4.337, "c": 3.161}, "sites": [["Ru", "2e", 0, 0.5, 0.5], ["Nb", "1a", 0, 0, 0], ["Al", "1c", 0.5, 0.5, 0]]}}, "values": {"formation_energy_eV_per_atom": -0.671, "energy_above_hull_meV_per_atom": 77, "cohesive_energy_eV_per_atom": 6.33, "band_gap_eV": 0.0, "states_at_fermi_level_per_eV_per_atom": 0.13, "unenhanced_sommerfeld_coefficient_mJ_per_K2_per_mol_of_atoms": 0.32, "density_g_per_cm3": 9.2, "volume_Å3_per_atom": 14.54, "magnetic_order": "none", "dimensions_of_bonding": 3, "is_polar": false, "nearest_neighbours_Å": {"Ru–Al": 2.66, "Ru–Nb": 2.66}, "neighbours": {"Ru": "4 Nb at 2.66 Å, 4 Al at 2.66 Å and 6 Ru (4 at 3.05 and 2 at 3.13 Å)", "Nb": "8 Ru at 2.66 Å, 4 Al at 3.05 Å and 2 Nb at 3.13 Å", "Al": "8 Ru at 2.66 Å, 4 Nb at 3.05 Å and 2 Al at 3.13 Å"}, "lowest_mixture_of_other_formulas": [{"formula": "NbRu6Al5", "space_group": "Immm", "share_of_atoms": 0.6, "formation_energy_eV_per_atom": -0.734, "structure_is_from": "Alexandria"}, {"formula": "NbRu", "space_group": "Immm", "share_of_atoms": 0.4, "formation_energy_eV_per_atom": -0.309, "structure_is_by_analogy": true}], "energy_above_that_mixture_meV_per_atom": -108}, "measured": ["Measured on NbAlRu2 (Fm-3m): volume 14.43 Å³/atom (diffraction)."], "notes_on_the_results": {"notes": ["The crystal lies 77 meV per atom above another structure of this formula, a measured one (COD 1523383) in space group Fm-3m. That structure has a formation energy of −0.749 eV per atom and 14.6 Å³ per atom, and is listed with 4 atoms in its primitive cell. On its own mesh of k-points, that structure's gap is zero in r²SCAN.", "No lower state came from starting with parallel spins.", "Its electrons could fill whole bands, but these overlap the next by at least 1.31 eV."]}, "run_times": {"relaxation_and_ground_state": ["The learned potential PET-MAD, first guess at the structure, which DFT may not use (4 atoms): 10 s on 4 vCPUs (AMD EPYC).", "r²SCAN single point, 4 runs (4 atoms): from 5 s (144 k-points, spin-polarised) to 9 s (512 k-points, light settings) on 4 vCPUs (Intel Xeon), summing to 25 s.", "r²SCAN relaxation (4 atoms, 576 k-points, 5 steps): 9 s on 4 vCPUs (Intel Xeon).", "r²SCAN relaxation (4 atoms, 3,630 k-points, 4 steps): 5 s on 16 vCPUs (AMD EPYC).", "r²SCAN single point with band energies (4 atoms, 784 k-points, bands at 333 k-points): 9 s on 4 vCPUs (Intel Xeon).", "Together these used 4.9 vCPU-minutes."]}}